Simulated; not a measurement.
{"formula": "Li2AgNiCl6", "space_group": "P1", "property": "Bader charges", "method": {"name": "r²SCAN+U (U = 2.4 eV on Ni), with Bader's analysis of the density", "program": "our DFT code", "known_error": "In our tests on over 100 crystals, our DFT code's and VASP's mean charges of an element differed by 0.01 e in the median, and by about 0.3 e at most, in perchlorates, where our DFT code's match a calculation with all the electrons."}, "notes": ["Sites are numbered by element in the order of the structure's list, and are given only where an element's atoms differ by 0.05 e or more.", "A Bader charge is not an oxidation state: in a salt it's usually smaller, and in an alloy it also counts how the atoms share the space.", "Our own script averages the atoms' charges, and gives any maximum of the density on a bond between two like atoms of a non-metal or metalloid to those atoms.", "The remaining notes are on the crystal's structure and ground state.", "r²SCAN+U can choose the wrong magnetic order, or give one to a crystal that really has none."], "caution": "The crystal's structure or ground state is in some doubt; see the notes after the results.", "values": {"mean_charges_e": {"Li": 0.91, "Ag": 0.85, "Ni": 1.18, "Cl": -0.64}, "charges_of_unlike_sites_e": {"Cl1": -0.61, "Cl2": -0.61, "Cl3": -0.62, "Cl4": -0.59, "Cl5": -0.72, "Cl6": -0.71}, "mean_basin_volumes_Å3": {"Li": 3.7, "Ag": 17.0, "Ni": 10.2, "Cl": 27.6}}, "structure": {"cell": {"a": 6.178, "b": 6.311, "c": 6.681, "alpha": 63.44, "beta": 89.29, "gamma": 62.49}, "sites": [["Li", "1a", 0, 0, 0], ["Li", "1a", 0.4873, 0.0395, 0.4727], ["Ag", "1a", 0.2863, 0.4277, 0.9096], ["Ni", "1a", 0.7955, 0.417, 0.4234], ["Cl", "1a", 0.0572, 0.2471, 0.1905], ["Cl", "1a", 0.1844, 0.2484, 0.6837], ["Cl", "1a", 0.4068, 0.5457, 0.1857], ["Cl", "1a", 0.5593, 0.5635, 0.6748], ["Cl", "1a", 0.7217, 0.8665, 0.2123], ["Cl", "1a", 0.8609, 0.972, 0.6645]], "relaxed_in": "r²SCAN+U (U = 2.4 eV on Ni)", "starting_structure": "a calculated one from the Alexandria database"}, "ground_state": {"method": "r²SCAN+U", "program": "our DFT code", "energy_above_hull_meV_per_atom": 45, "magnetic_order": "antiferromagnetic", "kind_of_order_is_decided_in_this_method": false}, "notes_on_the_results": {"notes": ["The remaining notes are on the crystal's structure and ground state.", "The crystal's relaxation began in space group R3 with 10 atoms in the primitive cell, and didn't keep that symmetry.", "Against the structure on which the magnetic orders were first compared, the lowest one's relaxation strains the crystal by up to 5.9% and shifts atoms by up to 0.15 Å.", "The crystal has moments on Ag, which has no U, and in our tests on such compounds the gap in r²SCAN+U was typically a third of HSE06's."]}, "run_times": {"this_property": ["Our DFT code, r²SCAN+U single point with Bader charges (20 atoms, 224 k-points, spin-polarised): 2.8 min on 16 vCPUs (Intel Xeon)."]}}